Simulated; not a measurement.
{"formula": "Sr3In2P4", "space_group": "C2/c", "property": "electric field gradients and quadrupole couplings", "method": {"name": "r²SCAN+rVV10", "program": "dft", "known_error": "In our tests on 74 crystals, 83 quadrupole couplings of various elements lay typically 10% from the measured ones, and within 25% four times in five, though small ones can be far off."}, "notes": ["The gradients are for atoms at rest. Vzz is the tensor's principal value of largest size. A coupling is the size of eQVzz/h, for the isotope's tabulated quadrupole moment Q (Stone, IAEA, INDC(NDS)-0833, 2021). A site's number counts its element's sites in the structure's order.", "Spin–orbit coupling is left out, which can move the gradients at and beside In. In our tests it moved some heavy elements' by next to nothing, and Bi's in Bi₂Se₃ by over half.", "The remaining notes are on the crystal's structure and ground state.", "The gap in r²SCAN+rVV10 is typically 20 to 30% too narrow, by our tests."], "caution": "Some of these results are doubtful; see the notes after them.", "structure": {"cell": {"a": 13.418, "b": 10.525, "c": 6.864, "beta": 91.31}, "sites": [["Sr", "4e", 0, 0.0992, 0.25], ["Sr", "8f", 0.1209, 0.3719, 0.9664], ["In", "8f", 0.2024, 0.1233, 0.5933], ["P", "8f", 0.1106, 0.3307, 0.4746], ["P", "8f", 0.1534, 0.0908, 0.9451]], "relaxed_in": "r²SCAN+rVV10", "starting_structure": "a calculated one from the Open Quantum Materials Database"}, "values": {"sites": {"Sr1": {"Vzz_1e21_V_per_m2": -2.74, "asymmetry": 0.23, "isotope": "87Sr", "quadrupole_coupling_size_MHz": 20.2, "highest_NQR_line_MHz": 3.36}, "Sr2": {"Vzz_1e21_V_per_m2": 4.47, "asymmetry": 0.15, "isotope": "87Sr", "quadrupole_coupling_size_MHz": 33.0, "highest_NQR_line_MHz": 5.48}, "In": {"Vzz_1e21_V_per_m2": 3.15, "asymmetry": 0.63, "Vzz_axis": "at 69° to its shortest bond (to P)", "isotope": "115In", "quadrupole_coupling_size_MHz": 58.8, "highest_NQR_line_MHz": 9.47}, "P1": {"Vzz_1e21_V_per_m2": -4.67, "asymmetry": 0.13}, "P2": {"Vzz_1e21_V_per_m2": 5.51, "asymmetry": 0.81}}}, "ground_state": {"method": "r²SCAN+rVV10", "program": "dft", "energy_above_hull_meV_per_atom": 16, "magnetic_order": "none"}, "notes_on_the_results": {"notes": ["By Löwdin's projections, In's p orbital along the axis of Vzz holds 0.61 electrons, and the two across it 0.59 each on average. These counts move charge from anions to cations, so they compare only between sites with like neighbours, and to about 0.03 electron. In our tests an imbalance of under 0.2 electron followed the gradient poorly.", "Where the asymmetry is near 1, Vzz's sign and axis say little.", "The remaining notes are on the crystal's structure and ground state.", "The crystal lies 16 meV per atom above another structure of this formula, one from the Materials Project in space group Pnnm."]}, "run_times": {"this_property": ["r²SCAN+rVV10 single point with electric field gradients (18 atoms, 90 k-points): 11 s on 16 vCPUs (AMD EPYC).", "r²SCAN+rVV10 single point (18 atoms, 90 k-points): 17 s on 16 vCPUs (AMD EPYC).", "Together these used 7.5 vCPU-minutes."]}}